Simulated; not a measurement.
{"material": "amorphous Zr₀.₈Mg₀.₂O₁.₈ on 4H-SiC", "family": "amorphous insulators on GaN and silicon carbide", "design": {"channel": "4H-SiC", "host": "Zr", "guest": "Mg", "share": 0.2, "nitrogen": 0}, "what": "one periodic stack of amorphous Zr₀.₈Mg₀.₂O₁.₈ and 4H-SiC(0001), with two interfaces", "formula": "Mg7Zr28C120H24O75Si120", "method": "Quenched from the melt with the learned potential PET-MAD, and partly relaxed in r²SCAN with the channel's inner planes held. The barriers use this stack's line-up, HSE06 edges for the channel, and dielectric-dependent PBE0 edges for the vibrating glass. The channel is two mirrored halves, whose backs are capped with hydrogen and face each other across a gap.", "check_against_measurements": {"summary": "Barriers for holes were compared with 18 photoemission values from three groups, mostly of simple oxides on GaN. A change of insulator within one group's values was 0.63 eV off, against 1.03 eV for predicting no change, but among the metal oxides alone it was hardly better than predicting no change. Barriers for electrons failed the same check (1.6 eV off, no better than no change), and oxynitrides, the interface's own dipole and the other properties are unchecked.", "properties": {"barrier for holes": {"bar": "missed, with an error in a change of 0.63 eV, where 0.5 was allowed and predicting no change gives 1.03", "least_change_taken_as_resolved": "0.65 eV"}}, "failed": {"barrier for electrons": "an error in a change of 1.63 eV, against a bar of 0.50 and 1.60 for predicting no change"}}, "known_limit": "Against 12 measured cases on GaN and SiC, ten of this method's conduction edges were within about 0.8 eV, as often high as low. MgO's was about 3 eV too low, and that of an oxide of Al and Ti 1.5 eV too high. So a change in the barrier for electrons between insulators was no better than predicting none.", "caveats": ["By our own rule, a cell is partly crystallised if its cations' strongest Bragg peak is over half a perfect crystal's. Glassy ones have 0.15 to 0.4 of it, and some lie between.", "The hybrid's gaps of these glasses can miss those of real films by about 2 eV either way. Silica's is 9.9 eV against a measured 8.9 (Afanas'ev and Stesmans, 2000), and MgO's barriers on GaN are 2.3 eV for holes and 0.1 for electrons, against a measured 1.2 and 2.8 (Supardan and colleagues, 2019)."], "quench_ps": 14.1, "partly_crystallised": false, "strongest_bragg_peak_of_the_cations": 0.304, "barriers_ev": {"electrons": 0.656, "holes": 2.085}, "r2scan_gap_at_one_k_point_ev": 2.79, "largest_force_left_ev_angstrom": 0.054, "structure_from_learned_potential": {"lattice_angstrom": [[9.228, 5.328, 0.0], [-9.228, 5.328, 0.0], [0.0, 0.0, 43.778]], "sites_fractional": [["Si", 0.0039, 0.505, 0.6261], ["Si", 0.1692, 0.8367, 0.6255], ["Si", 0.9997, 0.0031, 0.6262], ["Si", 0.1652, 0.3331, 0.6265], ["Si", 0.3369, 0.6702, 0.6266], ["Si", 0.3366, 0.1715, 0.6269], ["Si", 0.5052, 0.5026, 0.6271], ["Si", 0.6678, 0.8371, 0.6261], ["Si", 0.5025, 0.0023, 0.6267], ["Si", 0.6679, 0.3382, 0.6247], ["Si", 0.8389, 0.6725, 0.6259], ["Si", 0.8335, 0.1731, 0.625], ["C", 0.17, 0.6694, 0.6117], ["C", 0.3364, 0.0042, 0.6125], ["C", 0.168, 0.1686, 0.6124], ["C", 0.3354, 0.5007, 0.6133], ["C", 0.5015, 0.8355, 0.6118], ["C", 0.5015, 0.3369, 0.6114], ["C", 0.6696, 0.6701, 0.6123], ["C", 0.8333, 0.0043, 0.6119], ["C", 0.6667, 0.1702, 0.6115], ["C", 0.8368, 0.5044, 0.6118], ["C", 0.0025, 0.838, 0.6115], ["C", 0.002, 0.3374, 0.6115], ["Si", 0.1673, 0.6669, 0.5685], ["Si", 0.334, 0.0009, 0.5689], ["Si", 0.167, 0.167, 0.5688], ["Si", 0.3336, 0.4998, 0.5691], ["Si", 0.5, 0.8335, 0.5686], ["Si", 0.5, 0.3339, 0.5684], ["Si", 0.6669, 0.667, 0.5688], ["Si", 0.8331, 0.0006, 0.5685], ["Si", 0.6663, 0.1669, 0.5683], ["Si", 0.8341, 0.5009, 0.5685], ["Si", 0.0002, 0.8342, 0.5684], ["Si", 0.0005, 0.3341, 0.5683], ["C", 0.1667, 0.5, 0.5542], ["C", 0.3333, 0.8333, 0.5542], ["C", 0.1667, 1.0, 0.5542], ["C", 0.3333, 0.3333, 0.5542], ["C", 0.5, 0.6667, 0.5542], ["C", 0.5, 0.1667, 0.5542], ["C", 0.6667, 0.5, 0.5542], ["C", 0.8333, 0.8333, 0.5542], ["C", 0.6667, 1.0, 0.5542], ["C", 0.8333, 0.3333, 0.5542], ["C", 0.0, 0.6667, 0.5542], ["C", 0.0, 0.1667, 0.5542], ["Si", 0.1667, 0.5, 0.511], ["Si", 0.3333, 0.8333, 0.511], ["Si", 0.1667, 1.0, 0.511], ["Si", 0.3333, 0.3333, 0.511], ["Si", 0.5, 0.6667, 0.511], ["Si", 0.5, 0.1667, 0.511], ["Si", 0.6667, 0.5, 0.511], ["Si", 0.8333, 0.8333, 0.511], ["Si", 0.6667, 1.0, 0.511], ["Si", 0.8333, 0.3333, 0.511], ["Si", 0.0, 0.6667, 0.511], ["Si", 0.0, 0.1667, 0.511], ["C", 0.1667, 0.6667, 0.4965], ["C", 0.3333, 0.0, 0.4965], ["C", 0.1667, 0.1667, 0.4965], ["C", 0.3333, 0.5, 0.4965], ["C", 0.5, 0.8333, 0.4965], ["C", 0.5, 0.3333, 0.4965], ["C", 0.6667, 0.6667, 0.4965], ["C", 0.8333, 0.0, 0.4965], ["C", 0.6667, 0.1667, 0.4965], ["C", 0.8333, 0.5, 0.4965], ["C", 0.0, 0.8333, 0.4965], ["C", 0.0, 0.3333, 0.4965], ["Si", 0.1667, 0.6667, 0.4534], ["Si", 0.3333, 0.0, 0.4534], ["Si", 0.1667, 0.1667, 0.4534], ["Si", 0.3333, 0.5, 0.4534], ["Si", 0.5, 0.8333, 0.4534], ["Si", 0.5, 0.3333, 0.4534], ["Si", 0.6667, 0.6667, 0.4534], ["Si", 0.8333, 0.0, 0.4534], ["Si", 0.6667, 0.1667, 0.4534], ["Si", 0.8333, 0.5, 0.4534], ["Si", 0.0, 0.8333, 0.4534], ["Si", 0.0, 0.3333, 0.4534], ["C", 1.0, 0.5, 0.4392], ["C", 0.1667, 0.8333, 0.4392], ["C", 0.0, 0.0, 0.4392], ["C", 0.1667, 0.3333, 0.4392], ["C", 0.3333, 0.6667, 0.4392], ["C", 0.3333, 0.1667, 0.4392], ["C", 0.5, 0.5, 0.4392], ["C", 0.6667, 0.8333, 0.4392], ["C", 0.5, 1.0, 0.4392], ["C", 0.6667, 0.3333, 0.4392], ["C", 0.8333, 0.6667, 0.4392], ["C", 0.8333, 0.1667, 0.4392], ["Si", 1.0, 0.5, 0.3959], ["Si", 0.1667, 0.8333, 0.3959], ["Si", 0.0, 0.0, 0.3959], ["Si", 0.1667, 0.3333, 0.3959], ["Si", 0.3333, 0.6667, 0.3959], ["Si", 0.3333, 0.1667, 0.3959], ["Si", 0.5, 0.5, 0.3959], ["Si", 0.6667, 0.8333, 0.3959], ["Si", 0.5, 1.0, 0.3959], ["Si", 0.6667, 0.3333, 0.3959], ["Si", 0.8333, 0.6667, 0.3959], ["Si", 0.8333, 0.1667, 0.3959], ["C", 0.1667, 0.6667, 0.3815], ["C", 0.3333, 0.0, 0.3815], ["C", 0.1667, 0.1667, 0.3815], ["C", 0.3333, 0.5, 0.3815], ["C", 0.5, 0.8333, 0.3815], ["C", 0.5, 0.3333, 0.3815], ["C", 0.6667, 0.6667, 0.3815], ["C", 0.8333, 0.0, 0.3815], ["C", 0.6667, 0.1667, 0.3815], ["C", 0.8333, 0.5, 0.3815], ["C", 0.0, 0.8333, 0.3815], ["C", 0.0, 0.3333, 0.3815], ["H", 0.1667, 0.6667, 0.3571], ["H", 0.3333, 0.0, 0.3571], ["H", 0.1667, 0.1667, 0.3571], ["H", 0.3333, 0.5, 0.3571], ["H", 0.5, 0.8333, 0.3571], ["H", 0.5, 0.3333, 0.3571], ["H", 0.6667, 0.6667, 0.3571], ["H", 0.8333, 0.0, 0.3571], ["H", 0.6667, 0.1667, 0.3571], ["H", 0.8333, 0.5, 0.3571], ["H", 0.0, 0.8333, 0.3571], ["H", 0.0, 0.3333, 0.3571], ["Si", 0.9955, 0.4997, 0.9991], ["Si", 0.1626, 0.8305, 0.9995], ["Si", 0.0018, 0.0008, 0.0013], ["Si", 0.1661, 0.3327, 0.9994], ["Si", 0.3301, 0.665, 0.9995], ["Si", 0.3332, 0.1705, 0.9998], ["Si", 0.5023, 0.5033, 0.0012], ["Si", 0.6662, 0.8361, 0.0006], ["Si", 0.4959, 0.998, 0.9994], ["Si", 0.6664, 0.3307, 0.9975], ["Si", 0.8295, 0.6693, 0.0005], ["Si", 0.835, 0.1686, 0.9982], ["C", 0.1637, 0.6655, 0.0139], ["C", 0.3295, 0.0002, 0.0135], ["C", 0.1674, 0.1686, 0.0147], ["C", 0.3325, 0.4994, 0.0139], ["C", 0.4969, 0.8323, 0.0139], ["C", 0.5021, 0.3346, 0.0137], ["C", 0.6656, 0.6691, 0.0153], ["C", 0.8344, 0.0027, 0.014], ["C", 0.6664, 0.1654, 0.0132], ["C", 0.8295, 0.4998, 0.0131], ["C", 0.9988, 0.8325, 0.0147], ["C", 0.0001, 0.3351, 0.0135], ["Si", 0.1659, 0.6664, 0.0572], ["Si", 0.3324, 0.0, 0.0571], ["Si", 0.1671, 0.1673, 0.0577], ["Si", 0.3329, 0.4999, 0.0574], ["Si", 0.4993, 0.8333, 0.0573], ["Si", 0.5009, 0.3334, 0.0572], ["Si", 0.6665, 0.6671, 0.058], ["Si", 0.8334, 0.0009, 0.0573], ["Si", 0.6669, 0.1666, 0.0568], ["Si", 0.8324, 0.4996, 0.0569], ["Si", 0.0, 0.8331, 0.0577], ["Si", 0.0, 0.3336, 0.057], ["C", 0.1667, 0.5, 0.0718], ["C", 0.3333, 0.8333, 0.0718], ["C", 0.1667, 1.0, 0.0718], ["C", 0.3333, 0.3333, 0.0718], ["C", 0.5, 0.6667, 0.0718], ["C", 0.5, 0.1667, 0.0718], ["C", 0.6667, 0.5, 0.0718], ["C", 0.8333, 0.8333, 0.0718], ["C", 0.6667, 1.0, 0.0718], ["C", 0.8333, 0.3333, 0.0718], ["C", 0.0, 0.6667, 0.0718], ["C", 0.0, 0.1667, 0.0718], ["Si", 0.1667, 0.5, 0.115], ["Si", 0.3333, 0.8333, 0.115], ["Si", 0.1667, 1.0, 0.115], ["Si", 0.3333, 0.3333, 0.115], ["Si", 0.5, 0.6667, 0.115], ["Si", 0.5, 0.1667, 0.115], ["Si", 0.6667, 0.5, 0.115], ["Si", 0.8333, 0.8333, 0.115], ["Si", 0.6667, 1.0, 0.115], ["Si", 0.8333, 0.3333, 0.115], ["Si", 0.0, 0.6667, 0.115], ["Si", 0.0, 0.1667, 0.115], ["C", 0.1667, 0.6667, 0.1294], ["C", 0.3333, 0.0, 0.1294], ["C", 0.1667, 0.1667, 0.1294], ["C", 0.3333, 0.5, 0.1294], ["C", 0.5, 0.8333, 0.1294], ["C", 0.5, 0.3333, 0.1294], ["C", 0.6667, 0.6667, 0.1294], ["C", 0.8333, 0.0, 0.1294], ["C", 0.6667, 0.1667, 0.1294], ["C", 0.8333, 0.5, 0.1294], ["C", 0.0, 0.8333, 0.1294], ["C", 0.0, 0.3333, 0.1294], ["Si", 0.1667, 0.6667, 0.1726], ["Si", 0.3333, 0.0, 0.1726], ["Si", 0.1667, 0.1667, 0.1726], ["Si", 0.3333, 0.5, 0.1726], ["Si", 0.5, 0.8333, 0.1726], ["Si", 0.5, 0.3333, 0.1726], ["Si", 0.6667, 0.6667, 0.1726], ["Si", 0.8333, 0.0, 0.1726], ["Si", 0.6667, 0.1667, 0.1726], ["Si", 0.8333, 0.5, 0.1726], ["Si", 0.0, 0.8333, 0.1726], ["Si", 0.0, 0.3333, 0.1726], ["C", 1.0, 0.5, 0.1868], ["C", 0.1667, 0.8333, 0.1868], ["C", 0.0, 0.0, 0.1868], ["C", 0.1667, 0.3333, 0.1868], ["C", 0.3333, 0.6667, 0.1868], ["C", 0.3333, 0.1667, 0.1868], ["C", 0.5, 0.5, 0.1868], ["C", 0.6667, 0.8333, 0.1868], ["C", 0.5, 1.0, 0.1868], ["C", 0.6667, 0.3333, 0.1868], ["C", 0.8333, 0.6667, 0.1868], ["C", 0.8333, 0.1667, 0.1868], ["Si", 1.0, 0.5, 0.2301], ["Si", 0.1667, 0.8333, 0.2301], ["Si", 0.0, 0.0, 0.2301], ["Si", 0.1667, 0.3333, 0.2301], ["Si", 0.3333, 0.6667, 0.2301], ["Si", 0.3333, 0.1667, 0.2301], ["Si", 0.5, 0.5, 0.2301], ["Si", 0.6667, 0.8333, 0.2301], ["Si", 0.5, 1.0, 0.2301], ["Si", 0.6667, 0.3333, 0.2301], ["Si", 0.8333, 0.6667, 0.2301], ["Si", 0.8333, 0.1667, 0.2301], ["C", 0.1667, 0.6667, 0.2445], ["C", 0.3333, 0.0, 0.2445], ["C", 0.1667, 0.1667, 0.2445], ["C", 0.3333, 0.5, 0.2445], ["C", 0.5, 0.8333, 0.2445], ["C", 0.5, 0.3333, 0.2445], ["C", 0.6667, 0.6667, 0.2445], ["C", 0.8333, 0.0, 0.2445], ["C", 0.6667, 0.1667, 0.2445], ["C", 0.8333, 0.5, 0.2445], ["C", 0.0, 0.8333, 0.2445], ["C", 0.0, 0.3333, 0.2445], ["H", 0.1667, 0.6667, 0.2689], ["H", 0.3333, 0.0, 0.2689], ["H", 0.1667, 0.1667, 0.2689], ["H", 0.3333, 0.5, 0.2689], ["H", 0.5, 0.8333, 0.2689], ["H", 0.5, 0.3333, 0.2689], ["H", 0.6667, 0.6667, 0.2689], ["H", 0.8333, 0.0, 0.2689], ["H", 0.6667, 0.1667, 0.2689], ["H", 0.8333, 0.5, 0.2689], ["H", 0.0, 0.8333, 0.2689], ["H", 0.0, 0.3333, 0.2689], ["O", 0.1638, 0.6465, 0.7212], ["Zr", 0.2379, 0.8111, 0.759], ["Zr", 0.3481, 0.3718, 0.9325], ["Zr", 0.4522, 0.7141, 0.871], ["Zr", 0.6909, 0.6877, 0.6933], ["Mg", 0.0527, 0.469, 0.7532], ["O", 0.0132, 0.0021, 0.9641], ["Mg", 0.7718, 0.026, 0.7635], ["O", 0.1446, 0.8131, 0.9613], ["O", 0.0463, 0.6914, 0.8462], ["O", 0.8781, 0.9398, 0.7852], ["Zr", 0.0374, 0.7355, 0.6979], ["Zr", 0.0722, 0.3373, 0.8713], ["O", 0.8081, 0.4451, 0.8924], ["O", 0.6677, 0.316, 0.9599], ["O", 0.8356, 0.1902, 0.6627], ["O", 0.9941, 0.1278, 0.85], ["O", 0.3856, 0.8454, 0.844], ["O", 0.8673, 0.7692, 0.722], ["O", 0.1699, 0.3211, 0.9616], ["Zr", 0.2186, 0.2544, 0.7574], ["O", 0.5082, 0.513, 0.9632], ["O", 0.7371, 0.4815, 0.8343], ["O", 0.0564, 0.1096, 0.7291], ["O", 0.7654, 0.0452, 0.717], ["O", 0.1477, 0.3267, 0.6647], ["O", 0.5813, 0.328, 0.7855], ["O", 0.4381, 0.5623, 0.9076], ["O", 0.3035, 0.4488, 0.7233], ["O", 0.3533, 0.1921, 0.664], ["Mg", 0.0181, 0.929, 0.7533], ["O", 0.5976, 0.8676, 0.7868], ["O", 0.1716, 0.089, 0.7826], ["Mg", 0.6304, 0.2882, 0.8729], ["O", 0.822, 0.6861, 0.9631], ["O", 0.0051, 0.5068, 0.6642], ["Mg", 0.0408, 0.0119, 0.8193], ["O", 0.9989, 0.3441, 0.7133], ["O", 0.9673, 0.9804, 0.9081], ["O", 0.3125, 0.6537, 0.9623], ["O", 0.1827, 0.997, 0.8469], ["O", 0.631, 0.8336, 0.8999], ["O", 0.1603, 0.894, 0.7265], ["Zr", 0.5601, 0.9148, 0.7006], ["O", 0.792, 0.6996, 0.9061], ["Zr", 0.8122, 0.5882, 0.7566], ["Zr", 0.7082, 0.7886, 0.8115], ["O", 0.9895, 0.0109, 0.6634], ["O", 0.1862, 0.2692, 0.9003], ["Zr", 0.831, 0.9824, 0.8767], ["O", 0.2494, 0.5431, 0.8551], ["O", 0.3024, 0.0207, 0.8994], ["O", 0.8912, 0.1883, 0.8989], ["O", 0.6634, 0.6194, 0.7819], ["O", 0.4401, 0.9384, 0.7322], ["O", 0.8769, 0.4497, 0.7717], ["Zr", 0.5135, 0.1556, 0.7578], ["O", 0.525, 0.504, 0.6652], ["O", 0.3396, 0.6659, 0.6642], ["Zr", 0.4966, 0.3201, 0.6955], ["O", 0.0562, 0.7365, 0.9042], ["O", 0.5585, 0.7371, 0.7188], ["Zr", 0.9802, 0.8308, 0.9343], ["O", 0.9847, 0.4978, 0.9612], ["Zr", 0.219, 0.8438, 0.8681], ["Zr", 0.822, 0.3455, 0.6935], ["Zr", 0.2829, 0.1844, 0.8697], ["Mg", 0.4905, 0.5739, 0.7488], ["Zr", 0.2144, 0.4742, 0.8096], ["O", 0.4786, 0.9957, 0.9625], ["O", 0.6664, 0.8355, 0.9635], ["Zr", 0.7981, 0.3436, 0.8116], ["O", 0.5145, 0.9977, 0.6637], ["O", 0.8562, 0.8245, 0.8466], ["Zr", 0.9677, 0.1404, 0.6933], ["O", 0.0098, 0.7419, 0.7705], ["O", 0.6521, 0.902, 0.8445], ["O", 0.6926, 0.151, 0.7805], ["O", 0.272, 0.3271, 0.8367], ["O", 0.3869, 0.9816, 0.787], ["O", 0.8767, 0.5309, 0.7149], ["O", 0.6347, 0.1745, 0.9078], ["Zr", 0.4605, 0.124, 0.9318], ["O", 0.0897, 0.3282, 0.7762], ["O", 0.5358, 0.614, 0.838], ["Zr", 0.6303, 0.6919, 0.9314], ["Zr", 0.2063, 0.5092, 0.6939], ["O", 0.1622, 0.8293, 0.6623], ["Zr", 0.8675, 0.6321, 0.8684], ["Zr", 0.1678, 0.6474, 0.9319], ["O", 0.6663, 0.8342, 0.664], ["Zr", 0.5512, 0.9875, 0.8166], ["O", 0.4513, 0.2977, 0.9064], ["O", 0.6119, 0.5119, 0.7225], ["O", 0.0618, 0.457, 0.9085], ["O", 0.2194, 0.6286, 0.7812], ["O", 0.3737, 0.4458, 0.7837], ["O", 0.8534, 0.1825, 0.9606], ["Mg", 0.002, 0.1502, 0.9366], ["O", 0.8483, 0.6831, 0.6636], ["O", 0.6696, 0.1771, 0.8397], ["O", 0.6701, 0.3454, 0.6626], ["O", 0.9929, 0.3801, 0.8296], ["Zr", 0.5037, 0.4232, 0.818], ["O", 0.3851, 0.2253, 0.7344], ["O", 0.3449, 0.1914, 0.9619], ["Zr", 0.8334, 0.3243, 0.927], ["O", 0.3167, 0.7548, 0.8992], ["O", 0.6294, 0.2453, 0.7169], ["O", 0.4703, 0.2644, 0.8473]]}, "structure_after_r2scan": {"lattice_angstrom": [[9.228, 5.328, 0.0], [-9.228, 5.328, 0.0], [0.0, 0.0, 43.778]], "sites_fractional": [["Si", 0.0035, 0.5022, 0.6262], ["Si", 0.1687, 0.8342, 0.6256], ["Si", 0.9998, 0.0001, 0.6259], ["Si", 0.1645, 0.33, 0.6264], ["Si", 0.3364, 0.6679, 0.6268], ["Si", 0.3361, 0.1686, 0.6268], ["Si", 0.5046, 0.4996, 0.627], ["Si", 0.6675, 0.8339, 0.6261], ["Si", 0.5023, 0.9996, 0.6267], ["Si", 0.6675, 0.3352, 0.6248], ["Si", 0.8387, 0.6698, 0.6258], ["Si", 0.8334, 0.1698, 0.6249], ["C", 0.1698, 0.6673, 0.6118], ["C", 0.336, 0.0016, 0.6125], ["C", 0.1679, 0.1663, 0.6123], ["C", 0.335, 0.4986, 0.6134], ["C", 0.5012, 0.833, 0.6118], ["C", 0.5014, 0.3344, 0.6114], ["C", 0.6692, 0.6675, 0.6123], ["C", 0.8331, 0.0015, 0.6119], ["C", 0.6666, 0.1677, 0.6115], ["C", 0.8363, 0.5018, 0.6119], ["C", 0.0023, 0.8355, 0.6114], ["C", 0.0016, 0.335, 0.6114], ["Si", 0.1673, 0.6665, 0.5687], ["Si", 0.3339, 0.0004, 0.569], ["Si", 0.1669, 0.1665, 0.5688], ["Si", 0.3336, 0.4995, 0.5692], ["Si", 0.4999, 0.8331, 0.5687], ["Si", 0.5, 0.3335, 0.5685], ["Si", 0.6669, 0.6666, 0.5688], ["Si", 0.833, 0.0001, 0.5686], ["Si", 0.6663, 0.1666, 0.5684], ["Si", 0.8341, 0.5004, 0.5685], ["Si", 0.0003, 0.8338, 0.5685], ["Si", 0.0004, 0.3338, 0.5684], ["C", 0.1667, 0.5, 0.5542], ["C", 0.3333, 0.8333, 0.5542], ["C", 0.1667, 1.0, 0.5542], ["C", 0.3333, 0.3333, 0.5542], ["C", 0.5, 0.6667, 0.5542], ["C", 0.5, 0.1667, 0.5542], ["C", 0.6667, 0.5, 0.5542], ["C", 0.8333, 0.8333, 0.5542], ["C", 0.6667, 1.0, 0.5542], ["C", 0.8333, 0.3333, 0.5542], ["C", 0.0, 0.6667, 0.5542], ["C", 0.0, 0.1667, 0.5542], ["Si", 0.1667, 0.5, 0.511], ["Si", 0.3333, 0.8333, 0.511], ["Si", 0.1667, 1.0, 0.511], ["Si", 0.3333, 0.3333, 0.511], ["Si", 0.5, 0.6667, 0.511], ["Si", 0.5, 0.1667, 0.511], ["Si", 0.6667, 0.5, 0.511], ["Si", 0.8333, 0.8333, 0.511], ["Si", 0.6667, 1.0, 0.511], ["Si", 0.8333, 0.3333, 0.511], ["Si", 0.0, 0.6667, 0.511], ["Si", 0.0, 0.1667, 0.511], ["C", 0.1667, 0.6667, 0.4965], ["C", 0.3333, 0.0, 0.4965], ["C", 0.1667, 0.1667, 0.4965], ["C", 0.3333, 0.5, 0.4965], ["C", 0.5, 0.8333, 0.4965], ["C", 0.5, 0.3333, 0.4965], ["C", 0.6667, 0.6667, 0.4965], ["C", 0.8333, 0.0, 0.4965], ["C", 0.6667, 0.1667, 0.4965], ["C", 0.8333, 0.5, 0.4965], ["C", 0.0, 0.8333, 0.4965], ["C", 0.0, 0.3333, 0.4965], ["Si", 0.1667, 0.6667, 0.4534], ["Si", 0.3333, 0.0, 0.4534], ["Si", 0.1667, 0.1667, 0.4534], ["Si", 0.3333, 0.5, 0.4534], ["Si", 0.5, 0.8333, 0.4534], ["Si", 0.5, 0.3333, 0.4534], ["Si", 0.6667, 0.6667, 0.4534], ["Si", 0.8333, 0.0, 0.4534], ["Si", 0.6667, 0.1667, 0.4534], ["Si", 0.8333, 0.5, 0.4534], ["Si", 0.0, 0.8333, 0.4534], ["Si", 0.0, 0.3333, 0.4534], ["C", 1.0, 0.5, 0.4392], ["C", 0.1667, 0.8333, 0.4392], ["C", 0.0, 0.0, 0.4392], ["C", 0.1667, 0.3333, 0.4392], ["C", 0.3333, 0.6667, 0.4392], ["C", 0.3333, 0.1667, 0.4392], ["C", 0.5, 0.5, 0.4392], ["C", 0.6667, 0.8333, 0.4392], ["C", 0.5, 1.0, 0.4392], ["C", 0.6667, 0.3333, 0.4392], ["C", 0.8333, 0.6667, 0.4392], ["C", 0.8333, 0.1667, 0.4392], ["Si", 1.0, 0.5, 0.3959], ["Si", 0.1667, 0.8333, 0.3959], ["Si", 0.0, 0.0, 0.3959], ["Si", 0.1667, 0.3333, 0.3959], ["Si", 0.3333, 0.6667, 0.3959], ["Si", 0.3333, 0.1667, 0.3959], ["Si", 0.5, 0.5, 0.3959], ["Si", 0.6667, 0.8333, 0.3959], ["Si", 0.5, 1.0, 0.3959], ["Si", 0.6667, 0.3333, 0.3959], ["Si", 0.8333, 0.6667, 0.3959], ["Si", 0.8333, 0.1667, 0.3959], ["C", 0.1667, 0.6667, 0.3815], ["C", 0.3333, 0.0, 0.3815], ["C", 0.1667, 0.1667, 0.3815], ["C", 0.3333, 0.5, 0.3815], ["C", 0.5, 0.8333, 0.3815], ["C", 0.5, 0.3333, 0.3815], ["C", 0.6667, 0.6667, 0.3815], ["C", 0.8333, 0.0, 0.3815], ["C", 0.6667, 0.1667, 0.3815], ["C", 0.8333, 0.5, 0.3815], ["C", 0.0, 0.8333, 0.3815], ["C", 0.0, 0.3333, 0.3815], ["H", 0.1667, 0.6667, 0.3571], ["H", 0.3333, 0.0, 0.3571], ["H", 0.1667, 0.1667, 0.3571], ["H", 0.3333, 0.5, 0.3571], ["H", 0.5, 0.8333, 0.3571], ["H", 0.5, 0.3333, 0.3571], ["H", 0.6667, 0.6667, 0.3571], ["H", 0.8333, 0.0, 0.3571], ["H", 0.6667, 0.1667, 0.3571], ["H", 0.8333, 0.5, 0.3571], ["H", 0.0, 0.8333, 0.3571], ["H", 0.0, 0.3333, 0.3571], ["Si", 0.9947, 0.4975, 0.9994], ["Si", 0.1621, 0.8283, 0.9996], ["Si", 0.0007, 0.9978, 0.0012], ["Si", 0.1645, 0.3298, 0.9996], ["Si", 0.329, 0.6626, 0.9997], ["Si", 0.3319, 0.1679, 0.0], ["Si", 0.5008, 0.5006, 0.0013], ["Si", 0.6647, 0.8333, 0.0004], ["Si", 0.4953, 0.9961, 0.9996], ["Si", 0.6655, 0.3285, 0.9979], ["Si", 0.8287, 0.6672, 0.0006], ["Si", 0.834, 0.1658, 0.9987], ["C", 0.1631, 0.6635, 0.0141], ["C", 0.3288, 0.9982, 0.0136], ["C", 0.1659, 0.1659, 0.0148], ["C", 0.3315, 0.4972, 0.014], ["C", 0.4962, 0.8305, 0.0139], ["C", 0.5011, 0.3326, 0.0137], ["C", 0.6643, 0.6668, 0.0152], ["C", 0.8332, 0.9998, 0.0139], ["C", 0.6656, 0.1634, 0.0133], ["C", 0.829, 0.4982, 0.0132], ["C", 0.9981, 0.8304, 0.0148], ["C", 0.9992, 0.333, 0.0136], ["Si", 0.1658, 0.666, 0.0573], ["Si", 0.332, 0.9995, 0.0571], ["Si", 0.1667, 0.1667, 0.0576], ["Si", 0.3327, 0.4994, 0.0573], ["Si", 0.4992, 0.8328, 0.0572], ["Si", 0.5007, 0.3331, 0.0572], ["Si", 0.6662, 0.6666, 0.0579], ["Si", 0.8331, 0.0003, 0.0572], ["Si", 0.6667, 0.1661, 0.0568], ["Si", 0.8322, 0.4994, 0.057], ["Si", 0.9999, 0.8327, 0.0577], ["Si", 1.0, 0.3333, 0.057], ["C", 0.1667, 0.5, 0.0718], ["C", 0.3333, 0.8333, 0.0718], ["C", 0.1667, 1.0, 0.0718], ["C", 0.3333, 0.3333, 0.0718], ["C", 0.5, 0.6667, 0.0718], ["C", 0.5, 0.1667, 0.0718], ["C", 0.6667, 0.5, 0.0718], ["C", 0.8333, 0.8333, 0.0718], ["C", 0.6667, 1.0, 0.0718], ["C", 0.8333, 0.3333, 0.0718], ["C", 0.0, 0.6667, 0.0718], ["C", 0.0, 0.1667, 0.0718], ["Si", 0.1667, 0.5, 0.115], ["Si", 0.3333, 0.8333, 0.115], ["Si", 0.1667, 1.0, 0.115], ["Si", 0.3333, 0.3333, 0.115], ["Si", 0.5, 0.6667, 0.115], ["Si", 0.5, 0.1667, 0.115], ["Si", 0.6667, 0.5, 0.115], ["Si", 0.8333, 0.8333, 0.115], ["Si", 0.6667, 1.0, 0.115], ["Si", 0.8333, 0.3333, 0.115], ["Si", 0.0, 0.6667, 0.115], ["Si", 0.0, 0.1667, 0.115], ["C", 0.1667, 0.6667, 0.1294], ["C", 0.3333, 0.0, 0.1294], ["C", 0.1667, 0.1667, 0.1294], ["C", 0.3333, 0.5, 0.1294], ["C", 0.5, 0.8333, 0.1294], ["C", 0.5, 0.3333, 0.1294], ["C", 0.6667, 0.6667, 0.1294], ["C", 0.8333, 0.0, 0.1294], ["C", 0.6667, 0.1667, 0.1294], ["C", 0.8333, 0.5, 0.1294], ["C", 0.0, 0.8333, 0.1294], ["C", 0.0, 0.3333, 0.1294], ["Si", 0.1667, 0.6667, 0.1726], ["Si", 0.3333, 0.0, 0.1726], ["Si", 0.1667, 0.1667, 0.1726], ["Si", 0.3333, 0.5, 0.1726], ["Si", 0.5, 0.8333, 0.1726], ["Si", 0.5, 0.3333, 0.1726], ["Si", 0.6667, 0.6667, 0.1726], ["Si", 0.8333, 0.0, 0.1726], ["Si", 0.6667, 0.1667, 0.1726], ["Si", 0.8333, 0.5, 0.1726], ["Si", 0.0, 0.8333, 0.1726], ["Si", 0.0, 0.3333, 0.1726], ["C", 1.0, 0.5, 0.1868], ["C", 0.1667, 0.8333, 0.1868], ["C", 0.0, 0.0, 0.1868], ["C", 0.1667, 0.3333, 0.1868], ["C", 0.3333, 0.6667, 0.1868], ["C", 0.3333, 0.1667, 0.1868], ["C", 0.5, 0.5, 0.1868], ["C", 0.6667, 0.8333, 0.1868], ["C", 0.5, 1.0, 0.1868], ["C", 0.6667, 0.3333, 0.1868], ["C", 0.8333, 0.6667, 0.1868], ["C", 0.8333, 0.1667, 0.1868], ["Si", 1.0, 0.5, 0.2301], ["Si", 0.1667, 0.8333, 0.2301], ["Si", 0.0, 0.0, 0.2301], ["Si", 0.1667, 0.3333, 0.2301], ["Si", 0.3333, 0.6667, 0.2301], ["Si", 0.3333, 0.1667, 0.2301], ["Si", 0.5, 0.5, 0.2301], ["Si", 0.6667, 0.8333, 0.2301], ["Si", 0.5, 1.0, 0.2301], ["Si", 0.6667, 0.3333, 0.2301], ["Si", 0.8333, 0.6667, 0.2301], ["Si", 0.8333, 0.1667, 0.2301], ["C", 0.1667, 0.6667, 0.2445], ["C", 0.3333, 0.0, 0.2445], ["C", 0.1667, 0.1667, 0.2445], ["C", 0.3333, 0.5, 0.2445], ["C", 0.5, 0.8333, 0.2445], ["C", 0.5, 0.3333, 0.2445], ["C", 0.6667, 0.6667, 0.2445], ["C", 0.8333, 0.0, 0.2445], ["C", 0.6667, 0.1667, 0.2445], ["C", 0.8333, 0.5, 0.2445], ["C", 0.0, 0.8333, 0.2445], ["C", 0.0, 0.3333, 0.2445], ["H", 0.1667, 0.6667, 0.2689], ["H", 0.3333, 0.0, 0.2689], ["H", 0.1667, 0.1667, 0.2689], ["H", 0.3333, 0.5, 0.2689], ["H", 0.5, 0.8333, 0.2689], ["H", 0.5, 0.3333, 0.2689], ["H", 0.6667, 0.6667, 0.2689], ["H", 0.8333, 0.0, 0.2689], ["H", 0.6667, 0.1667, 0.2689], ["H", 0.8333, 0.5, 0.2689], ["H", 0.0, 0.8333, 0.2689], ["H", 0.0, 0.3333, 0.2689], ["O", 0.16, 0.6334, 0.7213], ["Zr", 0.2334, 0.7938, 0.759], ["Zr", 0.3431, 0.3648, 0.9329], ["Zr", 0.4502, 0.6987, 0.8711], ["Zr", 0.6884, 0.6784, 0.693], ["Mg", 0.0502, 0.452, 0.7534], ["O", 0.0107, 0.9959, 0.964], ["Mg", 0.7649, 0.004, 0.7623], ["O", 0.1437, 0.8083, 0.9615], ["O", 0.0473, 0.6803, 0.8468], ["O", 0.8759, 0.9243, 0.7851], ["Zr", 0.0357, 0.7257, 0.6972], ["Zr", 0.0621, 0.3258, 0.8719], ["O", 0.8091, 0.4357, 0.8926], ["O", 0.6669, 0.3128, 0.9602], ["O", 0.8353, 0.1834, 0.6627], ["O", 0.9948, 0.1181, 0.8503], ["O", 0.385, 0.8305, 0.844], ["O", 0.8655, 0.7581, 0.7222], ["O", 0.1665, 0.3162, 0.9618], ["Zr", 0.218, 0.2405, 0.7572], ["O", 0.5051, 0.5081, 0.9632], ["O", 0.7385, 0.4631, 0.8346], ["O", 0.0532, 0.098, 0.7289], ["O", 0.7623, 0.0312, 0.7163], ["O", 0.1467, 0.3209, 0.6644], ["O", 0.574, 0.3027, 0.7869], ["O", 0.4397, 0.5547, 0.9078], ["O", 0.2997, 0.4377, 0.7231], ["O", 0.351, 0.1864, 0.664], ["Mg", 0.0176, 0.9166, 0.7531], ["O", 0.5927, 0.8456, 0.7862], ["O", 0.1703, 0.0746, 0.7821], ["Mg", 0.638, 0.276, 0.8716], ["O", 0.8209, 0.6833, 0.9631], ["O", 0.0053, 0.5024, 0.6643], ["Mg", 0.0414, 0.0019, 0.819], ["O", 0.9966, 0.3338, 0.713], ["O", 0.9667, 0.9723, 0.9079], ["O", 0.311, 0.6491, 0.9625], ["O", 0.1825, 0.9865, 0.8471], ["O", 0.6295, 0.8234, 0.8995], ["O", 0.1586, 0.8803, 0.7266], ["Zr", 0.5559, 0.9032, 0.6995], ["O", 0.7921, 0.6905, 0.9061], ["Zr", 0.813, 0.5779, 0.7561], ["Zr", 0.7071, 0.772, 0.8115], ["O", 0.9893, 0.0041, 0.6632], ["O", 0.1839, 0.2628, 0.8998], ["Zr", 0.8292, 0.9704, 0.8762], ["O", 0.2452, 0.5222, 0.8552], ["O", 0.2999, 0.0091, 0.9], ["O", 0.8846, 0.1745, 0.8991], ["O", 0.6631, 0.6006, 0.7823], ["O", 0.4389, 0.9251, 0.732], ["O", 0.8713, 0.4336, 0.7707], ["Zr", 0.5096, 0.1378, 0.7571], ["O", 0.524, 0.4987, 0.6651], ["O", 0.3393, 0.6634, 0.6646], ["Zr", 0.4958, 0.3106, 0.6952], ["O", 0.0563, 0.7282, 0.9044], ["O", 0.5562, 0.7265, 0.7186], ["Zr", 0.981, 0.825, 0.9343], ["O", 0.9834, 0.4941, 0.9616], ["Zr", 0.2203, 0.8339, 0.8681], ["Zr", 0.8201, 0.3359, 0.6933], ["Zr", 0.2817, 0.1744, 0.87], ["Mg", 0.4878, 0.5632, 0.7488], ["Zr", 0.2123, 0.4564, 0.8097], ["O", 0.4785, 0.9936, 0.9628], ["O", 0.664, 0.8301, 0.9633], ["Zr", 0.7926, 0.3249, 0.8105], ["O", 0.5144, 0.9952, 0.6637], ["O", 0.8562, 0.8121, 0.8463], ["Zr", 0.9662, 0.131, 0.6931], ["O", 0.0094, 0.7282, 0.7708], ["O", 0.6528, 0.888, 0.8436], ["O", 0.6884, 0.1309, 0.7797], ["O", 0.2769, 0.3107, 0.8346], ["O", 0.3832, 0.9638, 0.7866], ["O", 0.8742, 0.5212, 0.7143], ["O", 0.6325, 0.168, 0.9083], ["Zr", 0.4577, 0.1187, 0.932], ["O", 0.0867, 0.311, 0.7764], ["O", 0.5336, 0.5979, 0.8379], ["Zr", 0.6312, 0.6855, 0.9318], ["Zr", 0.2059, 0.5016, 0.6936], ["O", 0.1614, 0.8263, 0.6624], ["Zr", 0.8672, 0.6202, 0.8684], ["Zr", 0.1645, 0.6384, 0.9323], ["O", 0.6647, 0.8273, 0.6639], ["Zr", 0.5485, 0.9689, 0.8157], ["O", 0.443, 0.2872, 0.9073], ["O", 0.6103, 0.5022, 0.7221], ["O", 0.0569, 0.4444, 0.9095], ["O", 0.2162, 0.6112, 0.7811], ["O", 0.3723, 0.4315, 0.783], ["O", 0.8516, 0.1772, 0.9611], ["Mg", 0.997, 0.1411, 0.9366], ["O", 0.8474, 0.6782, 0.6636], ["O", 0.6674, 0.1586, 0.8391], ["O", 0.6691, 0.3398, 0.6627], ["O", 0.9877, 0.3648, 0.8294], ["Zr", 0.5003, 0.4052, 0.818], ["O", 0.3855, 0.2142, 0.7342], ["O", 0.3418, 0.1864, 0.9622], ["Zr", 0.8292, 0.3154, 0.928], ["O", 0.3117, 0.737, 0.8987], ["O", 0.6284, 0.234, 0.7168], ["O", 0.4718, 0.2527, 0.849]]}, "definitions": "The barrier for holes is the channel's valence edge less the insulator's, and that for electrons is the insulator's conduction edge less the channel's. By our own rule, the glass's valence edge passes over one filled level for every 20 anions, which in oxides usually puts it 0.2 to 0.7 eV under the highest, and with nitrogen can put it further. Its conduction edge passes over up to as many empty levels that are spread over fewer than ten atoms.", "run_times": ["r²SCAN and HSE06 on the channel's crystal (8 atoms): 8 s on 16 vCPUs (Intel Xeon).", "melt, quench and vibrations of the glass with PET-MAD, 6 runs (98 atoms): 1,348 to 2,539 s each on 4 vCPUs (AMD EPYC).", "r²SCAN relaxation of the glass in the DFT code, 6 runs (98 atoms): 128 to 372 s each on 16 vCPUs (AMD EPYC, Intel Xeon).", "levels of the glass in the DFT code, once with HSE06 and twice with dielectric-dependent PBE0, 6 runs (98 atoms): 221 to 658 s each on 16 vCPUs (AMD EPYC, Intel Xeon).", "melt and quench of the insulator on the channel with PET-MAD, 10 runs (278 atoms): 1,064 to 1,774 s each on 16 vCPUs (AMD EPYC).", "r²SCAN relaxation of the stack in the DFT code, 10 runs (374 atoms): 166 to 396 s each on 16 vCPUs (AMD EPYC, Intel Xeon)."]}